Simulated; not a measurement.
{"formula": "C10H16O4S2", "space_group": "P-1", "property": "band gap", "method": {"name": "HSE06, without phonons or spin–orbit coupling, but for the values that name the coupling", "program": "dft", "known_error": "In our tests on crystals of molecules or rare-gas atoms, HSE06's gap was 2 to 4.6 eV narrower than our G₀W₀'s and 3.8 narrower than one measured band gap, though 0.3 above one edge of absorption."}, "notes": ["Coordinates of k are in the reciprocal axes of the conventional cell."], "values": {"band_gap_eV": 4.76, "gap_type": "indirect", "valence_top_at": "zone-boundary point k = (0, 0.5, 0.5)", "conduction_bottom_at": "zone-boundary point k = (0.5, 0, 0.5)", "least_direct_gap_eV": 4.88, "least_direct_gap_at": "zone-boundary point k = (0, 0.5, 0.5)", "band_gap_with_spin_orbit_eV": 4.76}, "structure": {"cell": {"a": 5.231, "b": 6.671, "c": 8.869, "alpha": 72.28, "beta": 74.31, "gamma": 84.94}, "sites": [["C", "2i", 0.1317, 0.4504, 0.2368], ["C", "2i", 0.168, 0.5482, 0.6954], ["C", "2i", 0.1623, 0.8939, 0.1501], ["C", "2i", 0.2687, 0.7517, 0.5666], ["C", "2i", 0.2992, 0.8829, 0.2807], ["H", "2i", 0.0529, 0.1008, 0.8047], ["H", "2i", 0.1942, 0.3186, 0.1858], ["H", "2i", 0.2324, 0.4332, 0.3331], ["H", "2i", 0.2098, 0.8885, 0.6116], ["H", "2i", 0.2284, 0.4173, 0.6431], ["H", "2i", 0.2308, 0.0333, 0.0472], ["H", "2i", 0.2646, 0.525, 0.7946], ["H", "2i", 0.4844, 0.7529, 0.5221], ["O", "2i", 0.1545, 0.7769, 0.4293], ["O", "2i", 0.4844, 0.043, 0.7439], ["S", "2i", 0.2636, 0.6752, 0.0643]], "relaxed_in": "r²SCAN+rVV10", "starting_structure": "a measured one from the Crystallography Open Database"}, "ground_state": {"method": "r²SCAN+rVV10", "program": "dft", "energy_above_hull_meV_per_atom": 146, "band_gap_eV": 3.71, "magnetic_order": "none"}, "notes_on_the_results": {"notes": ["Spin–orbit coupling doesn't change the gap in r²SCAN on this structure, and so is taken not to change HSE06's.", "The remaining notes are on the crystal's structure and ground state.", "Its volume ends 6% smaller than in the measured structure from which it began. The calculation leaves out thermal and zero-point expansion."]}, "run_times": {"this_property": ["HSE06 single point with band energies (32 atoms, 24 k-points, bands at 4 k-points): 17 s on 16 vCPUs (AMD EPYC).", "r²SCAN single point, 2 runs (32 atoms): 4 s (36 k-points) and 12 s (160 k-points) on 16 vCPUs (AMD EPYC).", "r²SCAN single point with band energies, 3 runs (32 atoms, 36 k-points): from 6 s (bands at 15 k-points) to 10 s (bands at 134 k-points) on 16 vCPUs (AMD EPYC), summing to 23 s.", "r²SCAN+SOC single point with band energies (32 atoms, 36 k-points, with a search for the band edges over many further k-points): 13 s on 16 vCPUs (AMD EPYC).", "Together these used 18 vCPU-minutes.", "Of these, the runs added for a study of the band edges with spin–orbit coupling (methods run: r²SCAN, r²SCAN+SOC) used 14 vCPU-minutes.", "A calculation may also rest on runs that weren't added for it."]}}